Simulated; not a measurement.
{"title": "the dangling bond of (*Ge)₃Ge• taking F from COF₂, on Ge(111), with one H on each top Ge atom", "sort": "a dangling bond's halogenation", "process": "chemical etching, by neutral molecules or atoms in a vacuum, with no ions, light or solvent", "equation": "(*Ge)₃Ge• + COF₂(g) → (*Ge)₃GeF + COF(g)", "notation": "A star marks an atom that is bound to the rest of the solid, a dot a dangling bond, and (g) one molecule or atom in the gas.", "surface": "Ge(111), with one H on each top Ge atom. On the reacting Ge atom, H was taken off, which leaves a dangling bond.", "molecules": ["COF₂, carbonyl fluoride"], "series": [{"series": "A dangling bond takes a halogen from a molecule (the surface: Ge(111), with one H on each top Ge atom; the site: 1; the atom's end groups: none; the atom's bonds to the solid: 3)", "what_changes": "the etchant", "here": "COF₂"}, {"series": "A dangling bond takes a halogen from a molecule (the etchant: COF₂; the atom's end groups: none; the atom's bonds to the solid: 3)", "what_changes": "the surface and its site", "here": "Ge(111), with one H on each top Ge atom; site 1; (*Ge)₃Ge"}], "method": {"slab": "The slab was cut from the bulk crystal, with 3 bilayers and an H-capped back. The lowest bilayer and its H are held. For this record DFT relaxed all but the 27 held atoms of the slab's 71 (Ge₅₄H₁₇), in a periodic cell of 12.00 by 12.00 Å at 120° (1.25 nm²) that is 27.5 Å high. The cell's sides and the held atoms' places were set beforehand, with our DFT code, another plane-wave PAW code.", "dft": "Plane-wave PAW DFT in VASP 6.6.1, with a cutoff of 500 eV, a 2×2 mesh of k-points shifted from Γ by 0.5 and 0.5 of a step, Gaussian smearing of 0.01 eV and a dipole correction. Each gas is one molecule in a box, at the same cutoff. The PAW datasets are VASP's C_GW_new, F_GW_new, Ge_GW, Ge_d, H_GW and O_GW_new, whose projectors are applied in real space on slabs. Of an element's two, the one with the d shell as valence is for its atoms in the bonds that the search named, those that leave, those bound to N, O or F before the step, and a gas's. Structures were converged on r²SCAN+rVV10's own forces, to 0.045 eV/Å unless a doubt says otherwise, by our optimiser, in which a learned potential only chooses the next point. Each energy is then a single point from a fresh start, with its total moment held at a whole number. Where a closed shell on a slab had orbitals that polarise easily, or a narrow gap, a start with opposed moments was tried too, and a triplet if that won, if the gap was narrow or, in r²SCAN+rVV10, if one atom had filled and empty levels close together. A molecule with a small gap was tried at other total moments. Other methods began from r²SCAN+rVV10's moments, and on a slab kept an open shell's total. The lowest state is given, and that search can miss a lower one. The values in HSE06-D3(BJ), rev-vdW-DF2 and RPBE are such single points on r²SCAN+rVV10's structures, and not those methods' own minima or saddles. RPBE has no dispersion term, so can put a state that dispersion binds, as it does a large adsorbed molecule, far too high. Short launches in RPBE start each run, seed its spins, and print the charges of r²SCAN+rVV10's orbitals, which they then hold still. Their energies and forces, of which VASP can warn, aren't used. HSE06's exact exchange is on VASP's coarser grid (PRECFOCK = Fast), which by an estimate puts about 1% of such cases off by 0.02 to 0.05 eV, or over 10% of a small value.", "search": "Paths were searched with the potential PET-MAD (PET-MAD-S 1.6, learned from r²SCAN without spin), with D3(BJ) added. From 1 choice of reacting atoms it relaxed 112 poses with the bonds half made, tried to climb from 17 of them to saddles, and drove the bonds from 10 other starts, and found 24 paths, repeats included. 3 of the lowest paths were then tried in DFT. The record gives one that runs downhill from the gas if there is one, and otherwise the lowest, preferring those without side reactions. Each saddle has a negative curvature in DFT, and was followed down on both sides. A lower path, or another reaction altogether, may exist. Any barrier between the gas and the path's start wasn't searched for in DFT. Beside those counts, a second search from 40 new starts, with another learned potential, offered DFT two further paths. The lowest product was also sought by a second search, from new starts.", "clusters": "A value “on a cluster” is the slab's in HSE06-D3(BJ), plus the named method's less HSE06-D3(BJ)'s on CH9F2Ge4O, which is cut from each structure around the reacting atoms, with H on its 9 cut bonds. A gas is its own cluster. Those runs are PySCF's, all-electron and scalar-relativistic (X2C), with density fitting and no counterpoise correction. The functionals are in x2c-TZVPPall with added diffuse functions, and the VV10 and rVV10 terms are evaluated on densities that were converged without them. Whatever the cluster leaves out, such as most of a molecule's binding by dispersion, stays the hybrid's. As a test of the cut, the change from r²SCAN+rVV10 to HSE06-D3(BJ) in the barrier differs by 0.04 eV between cluster and slab, or 4% of that value. In six steps of deposition, ωB97M-V's values on a cluster lay a mean 0.07 eV (6%) from its values on the whole slab in our DFT code, mostly binding more, and 0.19 eV (25%) for one adsorption.", "zero_point_terms": "They are harmonic, from the vibrations of 8 atoms at and around the reacting bonds, with all the others held. DFT's are from central differences of 0.03 Å, which soften the turning of an X–H, so that a free H₂'s or HF's reads up to about 200i cm⁻¹. "}, "known_errors": ["For five abstractions of H from silanes and germane by H or Br atoms in the gas, whose measured activation energies are 0.03 to 0.22 eV, r²SCAN+rVV10 and HSE06-D3(BJ) gave no barrier, and CCSD(T) on r²SCAN+rVV10's paths was 67% too low, so all missed our mark. These checks, and any counts of repeated searches, are from calculations in our DFT code, another code. The quickest 26 of 28 steps that were searched afresh in both codes had the same sort of outcome, though in one a search found only a part of the path. Their r²SCAN+rVV10 barriers and other energies differed by a mean 0.018 eV (under 2%), and by at most 0.05 eV but for two reaction energies (0.13 and 0.28 eV), whose searches probably found different products. The other 2 weren't compared.", "In a random 44 steps with a whole barrier, a harder search from another seed moved that by a mean 0.04 eV (3%), and lowered no highest saddle by over 0.05 eV, but in two it found only a barrier 0.3 or 0.5 eV (5 or 48%) higher. Of eight with a partial or stray path, it lowered one by 1.05 eV (75% of those barriers' mean). Of 11 with no barrier, it gave a saddle in one. ", "Energies are electronic ones, extrapolated to no smearing, with no zero-point, thermal or entropy terms and no spin–orbit coupling. They hold for this slab and coverage, and the slab's size wasn't varied for this case."], "doubts": ["Semilocal DFT spreads an unpaired electron too widely, which usually lowers a radical's barriers, and can remove them."], "reacting_bonds": {"mechanism_searched": "The reacting Ge atom takes F from the molecule, whose rest leaves as a radical.", "site_and_mechanism": "directly", "bonds_to_form": ["Ge46–F74"], "bonds_to_break": ["F74–C72"]}, "outcome": "One saddle was found on the path.", "values": [{"quantity": "barrier", "definition": "The energy of the saddle less that of the path's start.", "eV": {"r²SCAN+rVV10": 1.19, "HSE06-D3(BJ)": 1.47, "rev-vdW-DF2": 1.06, "RPBE": 1.25, "ωB97M-V on a cluster": 1.63}, "agreement": "The slab's 3 methods with dispersion span 0.41 eV, or 34% of r²SCAN+rVV10's value.", "zero_point_term_to_add_eV": {"r²SCAN+rVV10": -0.08}}, {"quantity": "saddle's energy from the gas", "definition": "The energy of the saddle less that of the reactants apart. It's negative where the saddle lies below the gas's level.", "eV": {"r²SCAN+rVV10": 1.0, "HSE06-D3(BJ)": 1.29, "rev-vdW-DF2": 0.88, "RPBE": 1.33, "ωB97M-V on a cluster": 1.46}, "agreement": "The slab's 3 methods with dispersion agree on the sign, and span 0.41 eV, or 41% of r²SCAN+rVV10's value. RPBE, without dispersion, has the same sign as r²SCAN+rVV10.", "zero_point_term_to_add_eV": {"r²SCAN+rVV10": -0.07}}, {"quantity": "reverse barrier", "definition": "The energy of the saddle less that of the path's end.", "eV": {"r²SCAN+rVV10": 0.81, "HSE06-D3(BJ)": 0.93, "rev-vdW-DF2": 0.6, "RPBE": 0.76, "ωB97M-V on a cluster": 1.17}, "agreement": "The slab's 3 methods with dispersion span 0.33 eV, or 41% of r²SCAN+rVV10's value.", "zero_point_term_to_add_eV": {"r²SCAN+rVV10": 0.0}}, {"quantity": "largest rise", "definition": "Each method's own largest rise from one state to a later one, between the reactants and the products, among the states that it calculated. In r²SCAN+rVV10 it's from the path's start to the saddle.", "eV": {"r²SCAN+rVV10": 1.19, "HSE06-D3(BJ)": 1.47, "rev-vdW-DF2": 1.06, "RPBE": 1.33, "ωB97M-V on a cluster": 1.63}, "agreement": "The slab's 3 methods with dispersion span 0.41 eV, or 34% of r²SCAN+rVV10's value.", "zero_point_term_to_add_eV": {"r²SCAN+rVV10": -0.08}}, {"quantity": "adsorption energy", "definition": "The energy of the path's start less that of the reactants apart. It's negative where the gas binds, before it reacts. Only places near the reacting sites were searched.", "eV": {"r²SCAN+rVV10": -0.19, "HSE06-D3(BJ)": -0.18, "rev-vdW-DF2": -0.17, "RPBE": 0.08, "ωB97M-V on a cluster": -0.17}, "agreement": "The slab's 3 methods with dispersion agree on the sign, and span 0.02 eV, or 11% of r²SCAN+rVV10's value. RPBE, without dispersion, has the opposite sign to r²SCAN+rVV10.", "zero_point_term_to_add_eV": {"r²SCAN+rVV10": 0.01}}, {"quantity": "reaction energy", "definition": "The energy of the products apart less that of the reactants apart. It's negative where the step releases energy. The surface after was relaxed from this path's end, and may not be in its lowest form.", "eV": {"r²SCAN+rVV10": 0.42, "HSE06-D3(BJ)": 0.54, "rev-vdW-DF2": 0.47, "RPBE": 0.44, "ωB97M-V on a cluster": 0.48}, "agreement": "The slab's 3 methods with dispersion agree on the sign, and span 0.12 eV, or 29% of r²SCAN+rVV10's value. RPBE, without dispersion, has the same sign as r²SCAN+rVV10.", "zero_point_term_to_add_eV": {"r²SCAN+rVV10": -0.1}}, {"quantity": "reaction energy before anything leaves", "definition": "The energy of the path's end less that of the reactants apart.", "eV": {"r²SCAN+rVV10": 0.19, "HSE06-D3(BJ)": 0.36, "rev-vdW-DF2": 0.28, "RPBE": 0.58, "ωB97M-V on a cluster": 0.29}, "agreement": "The slab's 3 methods with dispersion agree on the sign, and span 0.17 eV, or 89% of r²SCAN+rVV10's value. RPBE, without dispersion, has the same sign as r²SCAN+rVV10.", "zero_point_term_to_add_eV": {"r²SCAN+rVV10": -0.07}}, {"quantity": "desorption energy of what leaves", "definition": "The energy of the products apart less that of the path's end. It includes the surface's relaxation afterwards, and no barrier to it was searched for.", "eV": {"r²SCAN+rVV10": 0.23, "HSE06-D3(BJ)": 0.18, "rev-vdW-DF2": 0.19, "RPBE": -0.14, "ωB97M-V on a cluster": 0.19}, "agreement": "The slab's 3 methods with dispersion agree on the sign, and span 0.05 eV, or 22% of r²SCAN+rVV10's value. RPBE, without dispersion, has the opposite sign to r²SCAN+rVV10.", "zero_point_term_to_add_eV": {"r²SCAN+rVV10": -0.03}}], "rate_constants": {"about": "log₁₀ of rates in s⁻¹ over one saddle at one site, by harmonic transition-state theory. Each takes its method's energies, and r²SCAN+rVV10's quantum vibrations of the atoms that the zero-point terms cover, with those under 50 cm⁻¹ raised to that. The spread is that of the methods with dispersion. It isn't the whole error, since tunnelling, other paths, anharmonic motion and the other atoms' entropy are left out. None is given where a barrier is too low for the theory, or from a molecule that the method binds by under 3kT. They haven't been checked against measurements, and aren't rates of growth or etching.", "tables": [{"of": "From the gas over the saddle. It's for a free site and an ideal gas at 1 Torr, and holds while adsorbed molecules mostly desorb again. None is given where they would mostly fill the site.", "rates": [{"celsius": 25, "log10_per_second": {"r²SCAN+rVV10": -14.1, "HSE06-D3(BJ)": -18.9, "rev-vdW-DF2": -12.1, "RPBE": -19.7, "ωB97M-V on a cluster": -21.8}, "spread_in_decades": 9.7}, {"celsius": 250, "log10_per_second": {"r²SCAN+rVV10": -6.8, "HSE06-D3(BJ)": -9.5, "rev-vdW-DF2": -5.6, "RPBE": -10.0, "ωB97M-V on a cluster": -11.2}, "spread_in_decades": 5.6}, {"celsius": 600, "log10_per_second": {"r²SCAN+rVV10": -2.6, "HSE06-D3(BJ)": -4.3, "rev-vdW-DF2": -2.0, "RPBE": -4.6, "ωB97M-V on a cluster": -5.3}, "spread_in_decades": 3.3}]}, {"of": "From the path's start over the saddle. The molecule can desorb instead, so this doesn't rank gases by how readily they react.", "rates": [{"celsius": 25, "log10_per_second": {"r²SCAN+rVV10": -6.5, "HSE06-D3(BJ)": -11.3, "rev-vdW-DF2": -4.2, "RPBE": null, "ωB97M-V on a cluster": -13.9}, "spread_in_decades": 9.7}, {"celsius": 250, "log10_per_second": {"r²SCAN+rVV10": 1.7, "HSE06-D3(BJ)": -1.0, "rev-vdW-DF2": 3.0, "RPBE": null, "ωB97M-V on a cluster": -2.5}, "spread_in_decades": 5.5}]}, {"of": "Backwards from the path's end over the saddle. The molecule can desorb instead, so this doesn't rank gases by how readily they react.", "rates": [{"celsius": 25, "log10_per_second": {"r²SCAN+rVV10": -1.3, "HSE06-D3(BJ)": -3.4, "rev-vdW-DF2": 2.3, "RPBE": null, "ωB97M-V on a cluster": -7.4}, "spread_in_decades": 9.7}, {"celsius": 250, "log10_per_second": {"r²SCAN+rVV10": 4.5, "HSE06-D3(BJ)": 3.4, "rev-vdW-DF2": 6.6, "RPBE": null, "ωB97M-V on a cluster": 1.0}, "spread_in_decades": 5.6}]}]}, "notes": ["A separate search over sites and conformers found no product of this equation alone that lies more than 0.05 eV below this path's."], "states": {"about": "All of these are r²SCAN+rVV10's, unless a key names another method. An atom's number is its place in the cell, and a bonded neighbour is any atom within about 1.3 times the sum of the covalent radii, which at a saddle can be a mere contact. Energies count from the surface before the step, with any arriving gas far away. An imaginary wavenumber is from DFT's curvature along a direction that the optimiser's model gave, so its size is roughly a lower limit. Stiff vibrations are the harmonic ones above 1300 cm⁻¹, of the atoms around the reacting bonds alone. An atom's moment is that within its Voronoi cell. A slab's gap and edges are those of the whole thin slab at its k-points, surface states and underside included, so they aren't the material's own. Those points omit Γ, so they can overstate even the slab's gap, and serve only to compare states. Where a molecule has no bound empty level, its LUMO is a state of its box. The dipole is the whole cell's, and is positive where its positive end is on top. Bader's charges are left out where their basins were doubtful, and on a slab with covalent bonds between like atoms, where their signs can mislead. Hirshfeld's are on another scale, and are usually several times smaller. ", "in_order": [{"state": "the surface before the step", "is": "a minimum", "bonded_neighbours_Å": {"Ge46": "Ge39 2.44, Ge40 2.44, Ge37 2.44"}, "hirshfeld_charges_e": {"Ge46": 0.01}, "moments_muB": {"cell": 1.0, "Ge46": 0.6}, "gap_eV": {"r²SCAN+rVV10": 0.54, "HSE06-D3(BJ)": 0.88}, "band_edges_from_the_vacuum_eV": {"r²SCAN+rVV10": {"highest_filled": -4.71, "lowest_empty": -4.17}, "HSE06-D3(BJ)": {"highest_filled": -4.88, "lowest_empty": -4.0}}, "dipole_e_Å": -0.03}, {"state": "the arriving gas", "is": "a molecule of COF₂", "lengths_Å": {"F74–C72": 1.32}, "stiff_vibrations_per_cm": [1967], "bonded_neighbours_Å": {"C72": "O73 1.17, F74 1.32, F75 1.32", "F74": "C72 1.32"}, "hirshfeld_charges_e": {"C72": 0.34, "F74": -0.06}, "homo_lumo_gap_eV": {"r²SCAN+rVV10": 7.49, "HSE06-D3(BJ)": 9.05}}, {"state": "the path's start", "is": "a minimum", "energy_eV": -0.19, "lengths_Å": {"Ge46–F74": 3.68, "F74–C72": 1.32}, "stiff_vibrations_per_cm": [1947], "bonded_neighbours_Å": {"Ge46": "Ge40 2.43, Ge39 2.44, Ge37 2.44", "C72": "O73 1.17, F75 1.32, F74 1.32", "F74": "C72 1.32"}, "hirshfeld_charges_e": {"Ge46": -0.01, "C72": 0.33, "F74": -0.05}, "moments_muB": {"cell": 1.0, "Ge46": 0.55}, "gap_eV": {"r²SCAN+rVV10": 0.49, "HSE06-D3(BJ)": 0.83}, "dipole_e_Å": 0.02}, {"state": "the saddle", "is": "a saddle", "energy_eV": 1.0, "lengths_Å": {"Ge46–F74": 2.16, "F74–C72": 1.53}, "angles_deg": {"C72–F74–Ge46": 121}, "imaginary_wavenumber_per_cm": 537, "stiff_vibrations_per_cm": [1765], "bonded_neighbours_Å": {"Ge46": "F74 2.16, Ge39 2.42, Ge40 2.43, Ge37 2.43", "C72": "O73 1.19, F75 1.35, F74 1.53", "F74": "C72 1.53, Ge46 2.16"}, "hirshfeld_charges_e": {"Ge46": 0.11, "C72": 0.21, "F74": -0.11}, "moments_muB": {"cell": 1.0, "C72": 0.42, "Ge46": 0.2}, "gap_eV": {"r²SCAN+rVV10": 0.78, "HSE06-D3(BJ)": 1.13}, "dipole_e_Å": -0.34}, {"state": "the path's end", "is": "a minimum", "energy_eV": 0.19, "lengths_Å": {"Ge46–F74": 1.79, "F74–C72": 2.53}, "stiff_vibrations_per_cm": [1895], "bonded_neighbours_Å": {"Ge46": "F74 1.79, Ge39 2.43, Ge37 2.44, Ge40 2.44", "C72": "O73 1.17, F75 1.33", "F74": "Ge46 1.79"}, "hirshfeld_charges_e": {"Ge46": 0.17, "C72": 0.22, "F74": -0.25}, "moments_muB": {"cell": 1.0, "C72": 0.67, "O73": 0.16, "F75": 0.14}, "gap_eV": {"r²SCAN+rVV10": 1.15, "HSE06-D3(BJ)": 1.6}, "dipole_e_Å": -0.18}, {"state": "the surface after the step", "is": "a minimum", "lengths_Å": {"Ge46–F74": 1.77}, "bonded_neighbours_Å": {"Ge46": "F74 1.77, Ge39 2.44, Ge40 2.44, Ge37 2.44", "F74": "Ge46 1.77"}, "hirshfeld_charges_e": {"Ge46": 0.17, "F74": -0.26}, "gap_eV": {"r²SCAN+rVV10": 1.48, "HSE06-D3(BJ)": 1.81}, "band_edges_from_the_vacuum_eV": {"r²SCAN+rVV10": {"highest_filled": -4.99, "lowest_empty": -3.5}, "HSE06-D3(BJ)": {"highest_filled": -5.17, "lowest_empty": -3.36}}, "dipole_e_Å": -0.21}, {"state": "the leaving gas", "is": "a molecule of COF", "stiff_vibrations_per_cm": [1915], "bonded_neighbours_Å": {"C72": "O73 1.17, F75 1.33"}, "hirshfeld_charges_e": {"C72": 0.22}, "moments_muB": {"molecule": 1.0, "C72": 0.67, "O73": 0.17, "F75": 0.15}, "homo_lumo_gap_eV": {"r²SCAN+rVV10": 2.94, "HSE06-D3(BJ)": 4.02}}]}, "structures": {"about": "Positions in Å of the reacting groups and the atoms that hold them, with the vacuum along +z. The minima and saddles are r²SCAN+rVV10's. The slab is periodic in its plane, so two bonded atoms may be printed a cell apart.", "the path's start": "Ge37 2.00 8.08 14.10; Ge39 4.00 4.62 14.08; Ge40 6.00 8.08 14.07; Ge46 4.01 6.93 14.86; C72 2.86 7.05 18.18; O73 2.24 8.02 17.95; F74 2.46 5.81 18.01; F75 4.08 7.01 18.69", "the saddle": "Ge37 1.97 8.11 14.08; Ge39 4.00 4.57 14.05; Ge40 6.04 8.10 14.08; Ge46 4.00 6.91 14.68; C72 4.43 7.92 17.72; O73 3.91 8.97 17.49; F74 4.02 6.74 16.83; F75 5.76 7.73 17.86", "the path's end": "Ge37 1.97 8.10 14.08; Ge39 4.00 4.57 14.03; Ge40 6.02 8.09 14.09; Ge46 3.99 6.90 14.74; C72 4.65 8.53 18.22; O73 4.08 9.48 17.82; F74 3.96 6.78 16.52; F75 5.91 8.19 17.96"}, "run_times": ["search for the step's paths with the learned potential PET-MAD and D3(BJ) (75 atoms): 743 s on 16 vCPUs (Intel Xeon).", "starts for a second search with the learned potential PET-MAD and D3(BJ) (75 atoms): 202 s on 8 vCPUs (AMD EPYC).", "searches for saddles and their ends with a learned potential, and not DFT (75 atoms): 81 s on one shared H100.", "single points on a second search's paths with the learned potential PET-MAD and D3(BJ) (75 atoms): 85 s on 4 vCPUs (AMD EPYC).", "search for the lowest product with the learned potential PET-MAD and D3(BJ) (75 atoms): 122 s on 16 vCPUs (AMD EPYC).", "first guesses at the step's saddles with the learned potential PET-MAD and D3(BJ) (75 atoms): 300 s on 16 vCPUs (AMD EPYC).", "relaxations with a learned potential, and not DFT (72 atoms): 8 s on one shared H100.", "checks of the proposed structures with the learned potential PET-MAD and D3(BJ) (75 atoms): 27 s on 8 vCPUs (AMD EPYC).", "single points of a molecule or a capped cluster in HSE06-D3(BJ), ωB97M-V, r²SCAN+rVV10, in a triple-zeta basis, in PySCF, 4 runs (3 to 14 atoms): 21 to 198 s each on 8 vCPUs (AMD EPYC, Intel Xeon).", "single points of a molecule or a capped cluster in HSE06-D3(BJ), ωB97M-V, r²SCAN+rVV10, in a triple-zeta basis, in PySCF, 3 runs (17 atoms): 385 to 444 s each on 16 vCPUs (Intel Xeon)."]}